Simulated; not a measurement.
{"series": "Monolayers with Hf on the site of a cation beside O on the site of an anion", "what_changes": "the host", "about": "These values are gathered from the members' own records, and the series may have further members that aren't given here. A pair of members is compared in the methods that have both. The methods disagree on it if two put it in opposite orders, each by more than any stated margin, and it's otherwise too close to tell if one is within that margin. Signs are counted likewise. A percentage is null where the mean size is within the margin. Agreement between methods doesn't show that they're right.", "quantities": [{"quantity": "the neutral defect's formation energy, with every element from its own phase, in eV", "methods_and_checks": ["Plane-wave DFT, of single defects or pairs in free-standing monolayers, in cells of 72 to 252 sites at Γ, with no spin–orbit coupling. Each charge's lowest shape and spin was searched for, and charged cells are corrected to a lone defect. HSE06, r²SCAN+rVV10 and rev-vdW-DF2 are relaxed on their own lattices. The screened hybrid, whose exact exchange follows the sheet's screening, is a single point on HSE06's structure. X_Y is X on a site of Y, v a vacancy, ad an adatom and i an interstitial. The levels missed their lab check, by about 15% of the gap against 12 that were measured on substrates, and ordered those no better than chance. HSE06's type of doping was right in 24 of 26 cases. No formation energy was checked against a measurement."], "members": [{"member": "Hf_Mo–O_S in MoS₂", "HSE06": -1.66, "r²SCAN+rVV10": -2.29, "rev-vdW-DF2": -2.08}, {"member": "Hf_W–O_Se in WSe₂", "HSE06": -2.67, "r²SCAN+rVV10": -3.26, "rev-vdW-DF2": -3.07}, {"member": "Hf_Mo–O_Se in MoSe₂", "HSE06": -2.19, "r²SCAN+rVV10": -2.73, "rev-vdW-DF2": -2.57}, {"member": "Hf_Mo–O_Te in MoTe₂", "HSE06": -2.86, "r²SCAN+rVV10": -3.31, "rev-vdW-DF2": -3.09}, {"member": "Hf_Pt–O_Se in PtSe₂", "note": "Its reservoir is a metal that HSE06 suits poorly.", "HSE06": -3.37, "r²SCAN+rVV10": -3.96, "rev-vdW-DF2": -3.68}], "agreement": {"margin": 0.1, "all methods": {"on_each_member's_sign": {"agree": 5, "disagree": 0}, "on_each_pair's_order": {"agree": 9, "disagree": 0, "too_close_to_tell": 1}}, "r²SCAN+rVV10 against HSE06": {"on_each_member's_sign": {"agree": 5, "disagree": 0}, "on_each_pair's_order": {"agree": 9, "disagree": 0, "too_close_to_tell": 1}, "mean_difference": -0.56, "mean_absolute_difference_as_percent_of_the_mean_size": 22.0, "mean_absolute_difference_in_changes_between_members_as_percent_of_their_mean_size": 10.0}, "rev-vdW-DF2 against HSE06": {"on_each_member's_sign": {"agree": 5, "disagree": 0}, "on_each_pair's_order": {"agree": 9, "disagree": 0, "too_close_to_tell": 1}, "mean_difference": -0.348, "mean_absolute_difference_as_percent_of_the_mean_size": 13.6, "mean_absolute_difference_in_changes_between_members_as_percent_of_their_mean_size": 11.5}}}, {"quantity": "the (+1/0) level, in eV above the middle of each method's own gap", "methods_and_checks": ["Plane-wave DFT, of single defects or pairs in free-standing monolayers, in cells of 72 to 252 sites at Γ, with no spin–orbit coupling. Each charge's lowest shape and spin was searched for, and charged cells are corrected to a lone defect. HSE06, r²SCAN+rVV10 and rev-vdW-DF2 are relaxed on their own lattices. The screened hybrid, whose exact exchange follows the sheet's screening, is a single point on HSE06's structure. X_Y is X on a site of Y, v a vacancy, ad an adatom and i an interstitial. The levels missed their lab check, by about 15% of the gap against 12 that were measured on substrates, and ordered those no better than chance. HSE06's type of doping was right in 24 of 26 cases. No formation energy was checked against a measurement."], "members": [{"member": "Hf_Mo–O_S in MoS₂", "note": "HSE06's gap is 2.22 eV.", "HSE06": -1.14, "screened hybrid": -1.12, "r²SCAN+rVV10": -1.12}, {"member": "Hf_W–O_Se in WSe₂", "note": "HSE06's gap is 2.08 eV. The defect overlaps its images, so this value depends on the cell's size. In r²SCAN+rVV10 it moves by -0.15 eV from Γ to the zone's boundary.", "HSE06": -1.18, "screened hybrid": -1.15, "r²SCAN+rVV10": -1.06}, {"member": "Hf_Mo–O_Se in MoSe₂", "note": "HSE06's gap is 1.98 eV.", "HSE06": -1.04, "screened hybrid": -1.01, "r²SCAN+rVV10": -0.97}, {"member": "Hf_Mo–O_Te in MoTe₂", "note": "HSE06's gap is 1.57 eV.", "HSE06": -0.81, "screened hybrid": -0.79, "r²SCAN+rVV10": -0.77}, {"member": "Hf_Pt–O_Se in PtSe₂", "note": "HSE06's gap is 1.98 eV.", "HSE06": -1.08, "screened hybrid": -1.01, "r²SCAN+rVV10": -0.95, "rev-vdW-DF2": -0.81}], "agreement": {"margin": 0.1, "all methods": {"on_each_member's_sign": {"agree": 5, "disagree": 0}, "on_each_pair's_order": {"agree": 4, "disagree": 0, "too_close_to_tell": 6}}, "screened hybrid against HSE06": {"on_each_member's_sign": {"agree": 5, "disagree": 0}, "on_each_pair's_order": {"agree": 5, "disagree": 0, "too_close_to_tell": 5}, "mean_difference": 0.034, "mean_absolute_difference_as_percent_of_the_mean_size": 3.2, "mean_absolute_difference_in_changes_between_members_as_percent_of_their_mean_size": 13.1}, "r²SCAN+rVV10 against HSE06": {"on_each_member's_sign": {"agree": 5, "disagree": 0}, "on_each_pair's_order": {"agree": 4, "disagree": 0, "too_close_to_tell": 6}, "mean_difference": 0.076, "mean_absolute_difference_as_percent_of_the_mean_size": 7.2, "mean_absolute_difference_in_changes_between_members_as_percent_of_their_mean_size": 35.7}}}, {"quantity": "the (0/-1) level, in eV above the middle of each method's own gap", "methods_and_checks": ["Plane-wave DFT, of single defects or pairs in free-standing monolayers, in cells of 72 to 252 sites at Γ, with no spin–orbit coupling. Each charge's lowest shape and spin was searched for, and charged cells are corrected to a lone defect. HSE06, r²SCAN+rVV10 and rev-vdW-DF2 are relaxed on their own lattices. The screened hybrid, whose exact exchange follows the sheet's screening, is a single point on HSE06's structure. X_Y is X on a site of Y, v a vacancy, ad an adatom and i an interstitial. The levels missed their lab check, by about 15% of the gap against 12 that were measured on substrates, and ordered those no better than chance. HSE06's type of doping was right in 24 of 26 cases. No formation energy was checked against a measurement."], "members": [{"member": "Hf_Mo–O_S in MoS₂", "note": "HSE06's gap is 2.22 eV.", "HSE06": -0.19, "screened hybrid": -0.16, "r²SCAN+rVV10": -0.11, "rev-vdW-DF2": -0.1}, {"member": "Hf_W–O_Se in WSe₂", "note": "HSE06's gap is 2.08 eV.", "HSE06": -0.33, "screened hybrid": -0.3, "r²SCAN+rVV10": -0.29, "rev-vdW-DF2": -0.26}, {"member": "Hf_Mo–O_Se in MoSe₂", "note": "HSE06's gap is 1.98 eV.", "HSE06": -0.23, "screened hybrid": -0.21, "r²SCAN+rVV10": -0.18, "rev-vdW-DF2": -0.19}, {"member": "Hf_Mo–O_Te in MoTe₂", "note": "HSE06's gap is 1.57 eV.", "HSE06": -0.17, "screened hybrid": -0.15, "r²SCAN+rVV10": -0.15, "rev-vdW-DF2": -0.17}, {"member": "Hf_Pt–O_Se in PtSe₂", "note": "HSE06's gap is 1.98 eV.", "HSE06": 0.75, "screened hybrid": 0.8, "r²SCAN+rVV10": 0.82, "rev-vdW-DF2": 0.82}], "agreement": {"margin": 0.1, "all methods": {"on_each_member's_sign": {"agree": 4, "disagree": 0, "too_close_to_tell": 1}, "on_each_pair's_order": {"agree": 5, "disagree": 0, "too_close_to_tell": 5}}, "screened hybrid against HSE06": {"on_each_member's_sign": {"agree": 5, "disagree": 0}, "on_each_pair's_order": {"agree": 6, "disagree": 0, "too_close_to_tell": 4}, "mean_difference": 0.03, "mean_absolute_difference_as_percent_of_the_mean_size": 9.0, "mean_absolute_difference_in_changes_between_members_as_percent_of_their_mean_size": 3.2}, "r²SCAN+rVV10 against HSE06": {"on_each_member's_sign": {"agree": 5, "disagree": 0}, "on_each_pair's_order": {"agree": 6, "disagree": 0, "too_close_to_tell": 4}, "mean_difference": 0.052, "mean_absolute_difference_as_percent_of_the_mean_size": 15.6, "mean_absolute_difference_in_changes_between_members_as_percent_of_their_mean_size": 6.8}, "rev-vdW-DF2 against HSE06": {"on_each_member's_sign": {"agree": 4, "disagree": 0, "too_close_to_tell": 1}, "on_each_pair's_order": {"agree": 5, "disagree": 0, "too_close_to_tell": 5}, "mean_difference": 0.054, "mean_absolute_difference_as_percent_of_the_mean_size": 16.2, "mean_absolute_difference_in_changes_between_members_as_percent_of_their_mean_size": 9.5}}}]}